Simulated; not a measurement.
{"material": "Pt₃Sn(111) on C(0001) (graphite structure)", "family": "metal films on covalent crystals", "design": {"metal": "Pt3Sn(111)", "substrate": "graphite(0001)"}, "interface": "Pt₃Sn(111) on C(0001) (graphite structure)", "metal_structure": "L1₂", "model": "A clean film on a clean face, at 0 K. It is strained to a common cell with at least six of its atoms to a layer, and never to a smaller one or a multiple of that, even where the two lattices match, so it usually meets the face at many different sites. The work of adhesion is the work to part them, or twice the metal's surface energy if that is less. The contact angle follows from it by the Young–Dupré equation.", "method": "r²SCAN+rVV10 with PAW at 450 eV, in the DFT code. The learned potential PET-MAD searched for the face's reconstruction and the film's placing, and DFT relaxed the lowest that it found, with the ceramic's lower half held and the film's outer layers rigid. There is no dipole correction. The ceramic's surface energy is for a slab 50 Å thick, with four times the layers of the one under the film and all its atoms free, by r²SCAN+rVV10, with its own PAW datasets and a smooth cutoff centred on 450 eV, with a dipole correction and 0.05 eV of smearing. A slab half as thick gives the same within 1%. Each material's crystal, the ceramic's surface energy, the metal's and an insulator's band edges were calculated once beforehand, and aren't among this design's timed runs. The crystals and edges are from the DFT code, and a surface energy whose method isn't given above is from the DFT code.", "check_against_measurements": {"summary": "This method failed its check. The work of adhesion was compared with published wetting, mostly read at second hand. Nearly all is of liquid drops, whose works were divided by 0.78, the median ratio of the liquids' measured tensions to the calculated surface energies. On 27 pairs, changes were 0.65 J/m² off, where 0.45 was allowed and predicting none gives 0.61, and the values were 0.7 J/m² too high on average, perhaps because the measured faces were oxidised. Changes of metal on one crystal were 0.44 off, against 0.70, and changes of crystal 0.92, against 0.36. The angle was not scored, and the height and the barrier are unchecked. Only six of the listed crystals were compared, and no film of Sb, Bi or a compound.", "properties": {}}, "warnings": ["The film is perfectly ordered, and none of its elements is let gather at a face. Its contact angle is only formal."], "caution": "Some of these results are doubtful; see the notes after them.", "work_of_adhesion_J_per_m2": 0.5, "work_to_part_J_per_m2": 0.5, "work_to_part_before_sides_relax_J_per_m2": 0.5, "work_to_part_by_PET_MAD_J_per_m2": -0.04, "given_back_as_sides_relax_J_per_m2": {"film": 0.0, "ceramic": 0.0}, "contact_angle_degrees": 135, "metal_surface_energy_J_per_m2": 1.71, "ceramic_surface_energy_mean_of_both_faces_J_per_m2": 0.22, "first_layer_above_highest_ceramic_atom_angstrom": 3.56, "first_layer_to_nearest_ceramic_atom": {"Pt–C": {"least_angstrom": 3.61, "mean_angstrom": 3.69, "film_atoms": 9, "film_atoms_near_the_least": 9, "near_means_within_angstrom": 0.35}, "Sn–C": {"least_angstrom": 3.45, "mean_angstrom": 3.53, "film_atoms": 3, "film_atoms_near_the_least": 3, "near_means_within_angstrom": 0.35}}, "in_the_top_angstrom_of_a_cell_of_the_bare_face": "2 C", "area_angstrom2": 83.5, "film_principal_strains": [-0.0001, -0.0001], "angle_as_laid_between_film_shortest_in_plane_bond_and_face_shortest_repeat_degrees": 30.0, "k_mesh": [3, 3, 1], "crystals": ["Pt₃Sn is indexed in Pm-3m, with a = 4.010 Å, as DFT relaxed it. It started from the Crystallography Open Database's entry 1523555, which PET-MAD relaxed first."], "structure_relaxed_by_PET_MAD": {"cell_angstrom": [[9.82, 0.0, 0.0], [-4.91, 8.505, 0.0], [0.0, 0.0, 32.627]], "elements": ["C", "C", "C", "C", "C", "C", "C", "C", "C", "C", "C", "C", "C", "C", "C", "C", "C", "C", "C", "C", "C", "C", "C", "C", "C", "C", "C", "C", "C", "C", "C", "C", "C", "C", "C", "C", "C", "C", "C", "C", "C", "C", "C", "C", "C", "C", "C", "C", "C", "C", "C", "C", "C", "C", "C", "C", "C", "C", "C", "C", "C", "C", "C", "C", "C", "C", "C", "C", "C", "C", "C", "C", "C", "C", "C", "C", "C", "C", "C", "C", "C", "C", "C", "C", "C", "C", "C", "C", "C", "C", "C", "C", "C", "C", "C", "C", "C", "C", "C", "C", "C", "C", "C", "C", "C", "C", "C", "C", "C", "C", "C", "C", "C", "C", "C", "C", "C", "C", "C", "C", "C", "C", "C", "C", "C", "C", "C", "C", "Pt", "Pt", "Pt", "Pt", "Pt", "Pt", "Pt", "Pt", "Pt", "Sn", "Sn", "Sn", "Pt", "Pt", "Pt", "Pt", "Pt", "Pt", "Pt", "Pt", "Pt", "Sn", "Sn", "Sn", "Pt", "Pt", "Pt", "Pt", "Pt", "Pt", "Pt", "Pt", "Pt", "Sn", "Sn", "Sn", "Pt", "Pt", "Pt", "Pt", "Pt", "Pt", "Pt", "Pt", "Pt", "Sn", "Sn", "Sn"], "positions_angstrom": [[4.874, 8.488, 5.5], [8.556, 2.109, 5.5], [7.329, 4.235, 5.5], [6.101, 6.362, 5.5], [-2.492, 8.488, 5.5], [1.191, 2.109, 5.5], [-0.037, 4.235, 5.5], [-1.264, 6.362, 5.5], [-0.037, 8.488, 5.5], [3.646, 2.109, 5.5], [2.418, 4.235, 5.5], [1.191, 6.362, 5.5], [2.418, 8.488, 5.5], [6.101, 2.109, 5.5], [4.874, 4.235, 5.5], [3.646, 6.362, 5.5], [1.191, 0.692, 5.5], [-0.037, 2.818, 5.5], [-1.264, 4.944, 5.5], [-2.492, 7.07, 5.5], [3.646, 0.692, 5.5], [2.418, 2.818, 5.5], [1.191, 4.944, 5.5], [-0.037, 7.07, 5.5], [6.101, 0.692, 5.5], [4.873, 2.818, 5.5], [3.646, 4.944, 5.5], [2.418, 7.07, 5.5], [8.556, 0.692, 5.5], [7.329, 2.818, 5.5], [6.101, 4.944, 5.5], [4.873, 7.07, 5.5], [0.0, 0.0, 9.065], [-1.228, 2.126, 9.065], [-2.455, 4.252, 9.065], [-3.683, 6.378, 9.065], [2.455, 0.0, 9.065], [1.228, 2.126, 9.065], [0.0, 4.252, 9.065], [-1.228, 6.378, 9.065], [4.91, 0.0, 9.065], [3.683, 2.126, 9.065], [2.455, 4.252, 9.065], [1.228, 6.378, 9.065], [7.365, 0.0, 9.065], [6.138, 2.126, 9.065], [4.91, 4.252, 9.065], [3.683, 6.378, 9.065], [-0.0, 1.418, 9.065], [-1.228, 3.544, 9.065], [-2.455, 5.67, 9.065], [-3.683, 7.796, 9.065], [2.455, 1.418, 9.065], [1.228, 3.544, 9.065], [0.0, 5.67, 9.065], [-1.228, 7.796, 9.065], [4.91, 1.418, 9.065], [3.683, 3.544, 9.065], [2.455, 5.67, 9.065], [1.228, 7.796, 9.065], [7.365, 1.418, 9.065], [6.138, 3.544, 9.065], [4.91, 5.67, 9.065], [3.683, 7.796, 9.065], [0.019, 0.045, 12.825], [-1.208, 2.171, 12.828], [-2.436, 4.297, 12.827], [-3.663, 6.424, 12.826], [2.474, 0.045, 12.826], [1.247, 2.171, 12.828], [0.019, 4.297, 12.83], [-1.208, 6.424, 12.828], [4.93, 0.045, 12.826], [3.702, 2.171, 12.826], [2.474, 4.297, 12.828], [1.247, 6.424, 12.827], [7.385, 0.045, 12.825], [6.157, 2.171, 12.826], [4.93, 4.297, 12.826], [3.702, 6.424, 12.826], [1.247, 0.754, 12.827], [0.019, 2.88, 12.829], [-1.208, 5.006, 12.829], [-2.436, 7.132, 12.827], [3.702, 0.754, 12.827], [2.474, 2.88, 12.828], [1.247, 5.006, 12.829], [0.019, 7.132, 12.827], [6.157, 0.754, 12.826], [4.929, 2.88, 12.826], [3.702, 5.006, 12.826], [2.474, 7.132, 12.825], [8.612, 0.754, 12.826], [7.384, 2.88, 12.827], [6.157, 5.006, 12.827], [4.929, 7.132, 12.825], [0.052, 0.076, 16.46], [-1.176, 2.202, 16.464], [-2.404, 4.329, 16.461], [-3.629, 6.456, 16.461], [2.506, 0.077, 16.464], [1.28, 2.202, 16.465], [0.052, 4.33, 16.465], [-1.176, 6.454, 16.463], [4.962, 0.076, 16.46], [3.734, 2.204, 16.462], [2.507, 4.329, 16.461], [1.28, 6.455, 16.466], [7.418, 0.076, 16.461], [6.19, 2.203, 16.464], [4.962, 4.327, 16.462], [3.733, 6.456, 16.461], [0.052, 1.493, 16.465], [-1.176, 3.62, 16.465], [-2.403, 5.747, 16.462], [-3.63, 7.873, 16.462], [2.508, 1.494, 16.46], [1.28, 3.62, 16.465], [0.052, 5.747, 16.463], [-1.177, 7.872, 16.463], [4.962, 1.496, 16.462], [3.734, 3.62, 16.46], [2.506, 5.747, 16.464], [1.281, 7.872, 16.463], [7.417, 1.494, 16.461], [6.19, 3.62, 16.464], [4.962, 5.746, 16.456], [3.734, 7.873, 16.46], [7.343, 1.522, 20.229], [7.345, 7.194, 20.231], [12.255, 4.358, 20.232], [7.49, 4.352, 20.231], [12.4, 1.518, 20.231], [12.4, 7.187, 20.231], [14.791, 3.067, 20.233], [9.88, 0.233, 20.23], [9.88, 5.903, 20.236], [9.874, 2.986, 19.989], [14.783, 0.15, 20.017], [4.964, 5.82, 20.018], [10.724, 1.593, 22.514], [10.726, 7.263, 22.517], [5.815, 4.428, 22.516], [10.656, 4.401, 22.515], [15.567, 1.567, 22.516], [5.745, 7.238, 22.515], [8.26, 2.941, 22.51], [13.169, 0.107, 22.511], [13.169, 5.776, 22.512], [13.153, 2.981, 22.446], [8.244, 0.148, 22.445], [8.243, 5.816, 22.447], [9.061, 4.397, 24.812], [13.971, 1.562, 24.812], [4.151, 7.232, 24.812], [9.061, 1.562, 24.812], [9.061, 7.232, 24.812], [13.971, 4.397, 24.812], [11.516, 2.979, 24.812], [16.426, 0.144, 24.812], [6.606, 5.814, 24.812], [6.606, 2.979, 24.812], [11.516, 0.144, 24.812], [11.516, 5.814, 24.812], [7.424, 1.562, 27.127], [7.424, 7.232, 27.127], [12.334, 4.397, 27.127], [7.424, 4.397, 27.127], [12.334, 1.562, 27.127], [12.334, 7.232, 27.127], [14.789, 2.979, 27.127], [9.879, 0.144, 27.127], [9.879, 5.814, 27.127], [9.879, 2.979, 27.127], [14.789, 0.144, 27.127], [4.969, 5.814, 27.127]]}, "structure_relaxed_by_DFT": {"cell_angstrom": [[9.82, 0.0, 0.0], [-4.91, 8.505, 0.0], [0.0, 0.0, 32.627]], "elements": ["C", "C", "C", "C", "C", "C", "C", "C", "C", "C", "C", "C", "C", "C", "C", "C", "C", "C", "C", "C", "C", "C", "C", "C", "C", "C", "C", "C", "C", "C", "C", "C", "C", "C", "C", "C", "C", "C", "C", "C", "C", "C", "C", "C", "C", "C", "C", "C", "C", "C", "C", "C", "C", "C", "C", "C", "C", "C", "C", "C", "C", "C", "C", "C", "C", "C", "C", "C", "C", "C", "C", "C", "C", "C", "C", "C", "C", "C", "C", "C", "C", "C", "C", "C", "C", "C", "C", "C", "C", "C", "C", "C", "C", "C", "C", "C", "C", "C", "C", "C", "C", "C", "C", "C", "C", "C", "C", "C", "C", "C", "C", "C", "C", "C", "C", "C", "C", "C", "C", "C", "C", "C", "C", "C", "C", "C", "C", "C", "Pt", "Pt", "Pt", "Pt", "Pt", "Pt", "Pt", "Pt", "Pt", "Sn", "Sn", "Sn", "Pt", "Pt", "Pt", "Pt", "Pt", "Pt", "Pt", "Pt", "Pt", "Sn", "Sn", "Sn", "Pt", "Pt", "Pt", "Pt", "Pt", "Pt", "Pt", "Pt", "Pt", "Sn", "Sn", "Sn", "Pt", "Pt", "Pt", "Pt", "Pt", "Pt", "Pt", "Pt", "Pt", "Sn", "Sn", "Sn"], "positions_angstrom": [[4.874, 8.488, 5.5], [8.556, 2.109, 5.5], [7.329, 4.235, 5.5], [6.101, 6.362, 5.5], [-2.492, 8.488, 5.5], [1.191, 2.109, 5.5], [-0.037, 4.235, 5.5], [-1.264, 6.362, 5.5], [-0.037, 8.488, 5.5], [3.646, 2.109, 5.5], [2.418, 4.235, 5.5], [1.191, 6.362, 5.5], [2.418, 8.488, 5.5], [6.101, 2.109, 5.5], [4.874, 4.235, 5.5], [3.646, 6.362, 5.5], [1.191, 0.692, 5.5], [-0.037, 2.818, 5.5], [-1.264, 4.944, 5.5], [-2.492, 7.07, 5.5], [3.646, 0.692, 5.5], [2.418, 2.818, 5.5], [1.191, 4.944, 5.5], [-0.037, 7.07, 5.5], [6.101, 0.692, 5.5], [4.873, 2.818, 5.5], [3.646, 4.944, 5.5], [2.418, 7.07, 5.5], [8.556, 0.692, 5.5], [7.329, 2.818, 5.5], [6.101, 4.944, 5.5], [4.873, 7.07, 5.5], [0.0, 0.0, 9.065], [-1.228, 2.126, 9.065], [-2.455, 4.252, 9.065], [-3.683, 6.378, 9.065], [2.455, 0.0, 9.065], [1.228, 2.126, 9.065], [0.0, 4.252, 9.065], [-1.228, 6.378, 9.065], [4.91, 0.0, 9.065], [3.683, 2.126, 9.065], [2.455, 4.252, 9.065], [1.228, 6.378, 9.065], [7.365, 0.0, 9.065], [6.138, 2.126, 9.065], [4.91, 4.252, 9.065], [3.683, 6.378, 9.065], [0.0, 1.418, 9.065], [-1.228, 3.544, 9.065], [-2.455, 5.67, 9.065], [-3.683, 7.796, 9.065], [2.455, 1.418, 9.065], [1.228, 3.544, 9.065], [0.0, 5.67, 9.065], [-1.228, 7.796, 9.065], [4.91, 1.418, 9.065], [3.683, 3.544, 9.065], [2.455, 5.67, 9.065], [1.228, 7.796, 9.065], [7.365, 1.418, 9.065], [6.138, 3.544, 9.065], [4.91, 5.67, 9.065], [3.683, 7.796, 9.065], [0.028, 0.043, 12.473], [-1.2, 2.17, 12.474], [-2.428, 4.296, 12.474], [-3.655, 6.422, 12.474], [2.483, 0.043, 12.474], [1.255, 2.17, 12.474], [0.028, 4.296, 12.474], [-1.2, 6.422, 12.474], [4.938, 0.043, 12.474], [3.71, 2.17, 12.473], [2.483, 4.296, 12.474], [1.255, 6.422, 12.474], [7.393, 0.043, 12.473], [6.165, 2.17, 12.474], [4.938, 4.296, 12.474], [3.71, 6.422, 12.473], [1.255, 0.752, 12.474], [0.028, 2.878, 12.474], [-1.2, 5.004, 12.474], [-2.428, 7.131, 12.474], [3.71, 0.752, 12.474], [2.483, 2.878, 12.473], [1.255, 5.004, 12.474], [0.028, 7.131, 12.474], [6.165, 0.752, 12.473], [4.938, 2.878, 12.473], [3.71, 5.004, 12.473], [2.483, 7.131, 12.473], [8.62, 0.752, 12.473], [7.393, 2.878, 12.474], [6.165, 5.004, 12.474], [4.938, 7.131, 12.473], [0.039, 0.064, 15.873], [-1.189, 2.191, 15.867], [-2.416, 4.318, 15.874], [-3.642, 6.444, 15.87], [2.494, 0.065, 15.876], [1.267, 2.191, 15.868], [0.039, 4.317, 15.867], [-1.189, 6.443, 15.868], [4.949, 0.065, 15.871], [3.722, 2.192, 15.868], [2.495, 4.317, 15.873], [1.267, 6.443, 15.877], [7.405, 0.064, 15.868], [6.177, 2.191, 15.876], [4.949, 4.316, 15.87], [3.72, 6.444, 15.87], [0.039, 1.482, 15.868], [-1.189, 3.608, 15.868], [-2.416, 5.735, 15.869], [-3.644, 7.861, 15.875], [2.495, 1.482, 15.874], [1.267, 3.608, 15.867], [0.039, 5.735, 15.875], [-1.19, 7.86, 15.87], [4.949, 1.484, 15.87], [3.722, 3.608, 15.868], [2.494, 5.735, 15.876], [1.268, 7.86, 15.871], [7.404, 1.482, 15.874], [6.177, 3.608, 15.876], [4.949, 5.734, 15.871], [3.721, 7.861, 15.868], [7.434, 1.561, 19.479], [7.435, 7.23, 19.486], [12.346, 4.398, 19.48], [7.418, 4.41, 19.479], [12.332, 1.572, 19.479], [12.329, 7.245, 19.485], [14.782, 2.973, 19.485], [9.872, 0.134, 19.478], [9.872, 5.812, 19.48], [9.88, 2.981, 19.324], [14.79, 0.148, 19.318], [4.968, 5.816, 19.316], [10.69, 1.566, 21.776], [10.689, 7.235, 21.78], [5.781, 4.402, 21.78], [10.703, 4.39, 21.778], [15.614, 1.554, 21.78], [5.791, 7.226, 21.78], [8.251, 2.99, 21.776], [13.161, 0.156, 21.779], [13.162, 5.823, 21.778], [13.154, 2.982, 21.712], [8.245, 0.148, 21.712], [8.244, 5.817, 21.713], [9.063, 4.399, 24.08], [13.973, 1.564, 24.08], [4.153, 7.234, 24.08], [9.063, 1.564, 24.08], [9.063, 7.234, 24.08], [13.973, 4.399, 24.08], [11.518, 2.982, 24.08], [16.428, 0.147, 24.08], [6.608, 5.817, 24.08], [6.608, 2.982, 24.08], [11.518, 0.147, 24.08], [11.518, 5.817, 24.08], [7.426, 1.564, 26.395], [7.426, 7.234, 26.395], [12.337, 4.399, 26.395], [7.426, 4.399, 26.395], [12.336, 1.564, 26.395], [12.336, 7.234, 26.395], [14.792, 2.982, 26.395], [9.881, 0.147, 26.395], [9.881, 5.817, 26.395], [9.882, 2.982, 26.395], [14.792, 0.147, 26.395], [4.971, 5.817, 26.395]]}, "notes_on_the_results": {"warnings": ["The ceramic itself would cleave for less than the work of adhesion, at 0.43 J/m².", "The film lies on a thinner slab than the surface energy is for, and wasn't tried on a thicker one.", "PET-MAD has no long-range dispersion, and widens the gaps between this crystal's layers. The lowest is held 6% too wide. DFT may have stopped before the upper ones closed, so a rise of the whole top layer isn't the film's doing, and the work to part may be a little low.", "The film lies far from the ceramic, and its relaxation tested each atom's force but not the net pull on the film. So it may lie a little high, which would make the work to part a little low."]}, "run_times": ["search of a film's placings with PET-MAD (176 atoms): 136 s on 16 vCPUs (Intel Xeon).", "r²SCAN+rVV10 relaxation of a slab, 5 runs (48 to 176 atoms): 77 to 1,590 s each on 16 vCPUs (Intel Xeon)."]}